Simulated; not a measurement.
{"material": "amorphous In₄₆Sn₂₈Zn₁₈Ga₈ oxide", "family": "amorphous oxide semiconductors", "design": {"base": "In", "second": "Ga", "second_percent": 8, "third": "Zn", "third_percent": 18, "fourth": "Sn", "fourth_percent": 28}, "nominal_atomic_percent": {"Ga": 3.14, "In": 18.04, "O": 60.78, "Sn": 10.98, "Zn": 7.06}, "method": "One cell of this glass, which learned potentials quenched from the melt and DFT then relaxed. One cell's values scatter about the glass's. Springs kept the hot anions from pairing. So fast a quench leaves more disorder than a real glass has, and the composition may really crystallise or unmix. VASP then calculated the cells in r²SCAN+rVV10 at one k-point, without spin. A cell counts as relaxed if no force is over 0.15 eV/Å. A learned potential proposes how the ions follow a strain or a field, and directions in which it slides are pinned. That can leave one cell's modulus a fifth too high. The moduli are Voigt's averages, an upper bound. Neighbours are counted within 1.32 times the cation's usual distance to its three nearest anions, and their means are over the cations. The mean bond length averages each kind of bond's median. The formation energy is from the elements' crystals and molecules, whose runs had their own cutoff and k-meshes, with no correction. The electrons' responses are plain r²SCAN's. The spectrum is of independent electrons on a finer mesh, with the empty bands raised by HSE06's shift. Tauc's line is fitted where α is 30,000 to 200,000 per cm, and no gap is given where it ends well below the cells' lowest transitions. The index is at 633 nm, from ε∞ in a finite field, with that spectrum's dispersion.", "check_against_measurements": {"summary": "Against measurements on dense films and bulk glasses of oxides and oxynitrides, this method's mean error, and its root-mean-square error in a change, were: density 1% low and 5% (45 cases); Young's modulus 18% low and 21% (29 cases); index 1% high and 3% (34 cases); dielectric constant κ 3% low and 37% (76 cases); Tauc gap 13% low and 23% (31 cases, and 1 with no value). Over amorphous materials of all sorts, they were 1% high and 2% for 50 bond lengths, and 1% high and 13% for 53 coordination numbers. No formation energy or thermal conductivity was compared.", "properties": {"density": {"bar": "met", "least_change_taken_as_resolved": "12%"}, "Young's modulus": {"bar": "missed, with an error in a change of 21% (23% among films), against a bar of 11% and 64% for predicting no change", "least_change_taken_as_resolved": "26%"}, "refractive index": {"bar": "missed, with an error in a change of 4.1% among films, against a bar of 3.5% and 19% for predicting no change", "least_change_taken_as_resolved": "7%"}, "dielectric constant κ": {"bar": "missed, with an error in a change of 37% (45% among films), against a bar of 15% and 90% for predicting no change", "least_change_taken_as_resolved": "57%"}, "mean bond length": {"bar": "missed, with an error in a change of 2.7% among films, against a bar of 2% and 22% for predicting no change", "least_change_taken_as_resolved": "4%"}, "mean coordination number": {"bar": "missed, with an error in a change of 13% (15% among films), against a bar of 10% and 69% for predicting no change", "least_change_taken_as_resolved": "17%"}}}, "atoms_in_the_cell": {"Ga": 3, "In": 17, "O": 59, "Sn": 11, "Zn": 7}, "density_g_per_cm3": 6.571, "youngs_modulus_gpa": 116.032, "mean_coordination": 5.474, "mean_bond_length_angstrom": 2.097, "formation_energy_ev_per_atom": -1.764, "bulk_modulus_gpa": 123.46, "shear_modulus_gpa": 43.187, "failures": [], "structure_from_the_learned_potential": {"cubic_cell_side_angstrom": 10.745, "positions_angstrom": {"Ga": [[6.859, 4.983, 8.077], [10.184, 10.583, 7.945], [4.291, 0.471, 7.577]], "In": [[9.165, 1.625, 2.26], [1.613, 6.562, 0.859], [3.126, 5.181, 6.263], [7.364, 8.453, 3.326], [3.796, 7.036, 8.935], [7.155, 6.624, 0.342], [0.469, 4.303, 4.002], [5.675, 1.397, 2.505], [9.143, 7.105, 6.06], [4.126, 4.217, 2.872], [4.857, 8.982, 0.685], [9.414, 9.4, 0.96], [1.707, 9.037, 6.357], [2.319, 1.985, 1.52], [2.073, 1.655, 4.996], [9.328, 2.597, 6.585], [10.614, 1.919, 10.154]], "O": [[4.023, 7.034, 6.92], [0.366, 5.49, 2.153], [6.524, 4.963, 9.871], [1.8, 2.932, 10.407], [5.709, 0.144, 0.498], [0.219, 2.671, 5.29], [0.044, 8.285, 5.088], [8.917, 6.527, 9.822], [9.117, 10.388, 2.913], [9.414, 3.518, 3.046], [0.837, 0.312, 9.102], [8.293, 8.943, 5.2], [9.018, 7.784, 2.186], [7.654, 5.137, 1.801], [1.77, 5.826, 4.771], [8.448, 4.101, 7.866], [3.172, 0.027, 6.108], [9.367, 3.647, 10.561], [6.575, 2.101, 9.527], [5.803, 3.431, 3.761], [3.873, 9.848, 8.784], [5.615, 7.638, 9.797], [2.661, 10.65, 0.804], [4.38, 5.879, 4.485], [4.32, 2.661, 1.31], [6.288, 10.474, 3.822], [5.593, 4.74, 6.725], [6.786, 10.124, 7.965], [1.389, 7.933, 2.519], [3.014, 5.093, 8.414], [0.398, 10.696, 6.392], [3.919, 8.873, 2.701], [7.233, 6.813, 7.299], [1.64, 8.311, 8.294], [9.501, 8.876, 7.892], [7.806, 3.458, 5.396], [3.79, 1.831, 8.735], [7.086, 6.522, 4.443], [0.372, 8.717, 10.659], [3.002, 8.465, 4.953], [2.813, 3.11, 6.47], [7.882, 9.154, 10.257], [0.738, 5.938, 9.862], [5.605, 1.138, 6.321], [3.793, 0.911, 3.53], [10.364, 6.228, 7.511], [2.291, 3.197, 3.357], [5.634, 8.856, 5.639], [3.015, 7.964, 10.656], [3.333, 5.889, 1.944], [6.238, 7.853, 1.74], [9.036, 0.63, 0.245], [0.292, 3.248, 8.23], [1.117, 0.038, 3.866], [9.062, 1.203, 8.381], [8.694, 0.743, 5.584], [9.537, 5.713, 4.501], [0.328, 1.588, 1.473], [7.307, 2.283, 1.683]], "Sn": [[9.934, 4.819, 8.991], [7.791, 4.615, 3.778], [10.547, 7.599, 9.033], [2.352, 3.213, 8.511], [7.018, 10.433, 5.955], [2.138, 9.722, 9.834], [10.072, 10.184, 4.695], [4.312, 9.943, 4.45], [5.7, 6.752, 5.864], [2.948, 7.068, 3.558], [7.452, 0.351, 9.72]], "Zn": [[10.462, 7.116, 3.319], [7.125, 8.3, 8.626], [2.012, 9.808, 2.446], [7.281, 3.421, 0.088], [9.564, 4.722, 1.411], [4.838, 1.774, 10.354], [5.94, 3.005, 5.751]]}}, "structure_relaxed_by_dft": {"cubic_cell_side_angstrom": 10.715, "positions_angstrom": {"Ga": [[6.817, 4.959, 8.069], [10.149, 10.545, 7.93], [4.305, 0.456, 7.563]], "In": [[9.144, 1.613, 2.258], [1.609, 6.54, 0.849], [3.113, 5.174, 6.243], [7.347, 8.424, 3.319], [3.813, 6.983, 8.93], [7.136, 6.618, 0.345], [0.465, 4.292, 3.99], [5.657, 1.404, 2.504], [9.127, 7.081, 6.041], [4.122, 4.221, 2.854], [4.848, 8.969, 0.678], [9.389, 9.368, 0.954], [1.721, 9.007, 6.348], [2.325, 1.973, 1.531], [2.071, 1.656, 4.986], [9.297, 2.587, 6.567], [10.591, 1.91, 10.14]], "O": [[4.003, 7.03, 6.912], [0.372, 5.47, 2.143], [6.455, 4.957, 9.862], [1.809, 2.921, 10.39], [5.701, 0.154, 0.49], [0.221, 2.663, 5.28], [0.051, 8.258, 5.077], [8.882, 6.5, 9.791], [9.098, 10.34, 2.903], [9.386, 3.504, 3.039], [0.834, 0.31, 9.084], [8.273, 8.917, 5.195], [8.986, 7.739, 2.161], [7.618, 5.115, 1.782], [1.764, 5.82, 4.75], [8.412, 4.081, 7.852], [3.173, 0.028, 6.09], [9.338, 3.628, 10.538], [6.56, 2.12, 9.488], [5.788, 3.424, 3.748], [3.862, 9.809, 8.766], [5.615, 7.623, 9.769], [2.665, 10.623, 0.801], [4.373, 5.872, 4.463], [4.319, 2.674, 1.302], [6.278, 10.46, 3.813], [5.551, 4.73, 6.703], [6.733, 10.106, 7.939], [1.384, 7.917, 2.498], [3.013, 5.071, 8.401], [0.402, 10.666, 6.381], [3.916, 8.851, 2.686], [7.212, 6.784, 7.277], [1.618, 8.287, 8.275], [9.449, 8.832, 7.868], [7.78, 3.457, 5.391], [3.785, 1.824, 8.706], [7.06, 6.499, 4.421], [0.368, 8.684, 10.628], [2.997, 8.444, 4.932], [2.803, 3.102, 6.453], [7.858, 9.13, 10.228], [0.733, 5.902, 9.834], [5.593, 1.143, 6.288], [3.769, 0.916, 3.504], [10.342, 6.191, 7.483], [2.293, 3.201, 3.355], [5.623, 8.828, 5.608], [3.013, 7.938, 10.63], [3.336, 5.879, 1.914], [6.214, 7.832, 1.744], [9.015, 0.628, 0.244], [0.286, 3.22, 8.213], [1.12, 0.042, 3.862], [9.013, 1.19, 8.35], [8.672, 0.755, 5.545], [9.506, 5.692, 4.49], [0.339, 1.567, 1.484], [7.291, 2.273, 1.687]], "Sn": [[9.902, 4.793, 8.963], [7.759, 4.598, 3.763], [10.514, 7.564, 9.006], [2.345, 3.199, 8.49], [7.004, 10.412, 5.931], [2.133, 9.686, 9.812], [10.053, 10.153, 4.685], [4.301, 9.923, 4.43], [5.68, 6.741, 5.85], [2.946, 7.057, 3.534], [7.417, 0.361, 9.7]], "Zn": [[10.437, 7.097, 3.304], [7.129, 8.279, 8.589], [1.999, 9.787, 2.434], [7.246, 3.432, 0.112], [9.538, 4.717, 1.404], [4.825, 1.802, 10.322], [5.91, 3.001, 5.732]]}}, "run_times": ["melt and quench on the learned potential PET-MAD-S 1.6 (with VASP's single points, to correct its pressure), 6 runs (97 to 102 atoms): 1,731 to 6,754 s each on 16 vCPUs (AMD EPYC, Intel Xeon).", "r²SCAN+rVV10 relaxation in VASP, 6 runs (97 to 102 atoms): 670 to 7,421 s each on 16 vCPUs (AMD EPYC, Intel Xeon).", "r²SCAN response to a field in VASP, 4 runs (97 to 102 atoms): 1,772 to 2,418 s each on 16 vCPUs (AMD EPYC, Intel Xeon).", "r²SCAN+rVV10 force constants in VASP, 4 runs (97 to 102 atoms): 1,386 to 3,014 s each on 16 vCPUs (AMD EPYC, Intel Xeon).", "r²SCAN+rVV10 elastic constants in VASP, 6 runs (97 to 102 atoms): 2,111 to 6,333 s each on 16 vCPUs (AMD EPYC, Intel Xeon).", "HSE06 levels in VASP, 4 runs (97 to 102 atoms): 213 to 334 s each on 16 vCPUs (AMD EPYC).", "r²SCAN optical spectrum in VASP, 4 runs (97 to 102 atoms): 1,183 to 2,167 s each on 16 vCPUs (AMD EPYC, Intel Xeon)."]}